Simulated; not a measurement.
{"formula": "Ba3Pb2MgO6", "space_group": "P-3m1", "property": "relaxed structure and formation energy", "method": {"name": "r²SCAN", "program": "dft", "known_error": "On oxides and halides in our tests, it missed measured formation enthalpies by 0.07 eV per atom and volumes by 1% on average. Its competing phases and elements may have used any of our builds. Put on one zero, their energies agreed within 0.13 meV per atom in nine of ten, but about one magnetic run in fifty ended in another state."}, "notes": ["A learned potential took the relaxation's first steps, and DFT finished it. No distortion of lower symmetry was looked for, except any that an order of spins or orbitals brings, so the crystal may be unstable against one.", "The values with spin–orbit coupling rest on a further run, with no atom moved. All the others leave it out. In our tests on four compounds of Pb, formation energies lay 0.12 eV per atom below measured enthalpies on average without the coupling, and 0.03 below with it.", "The hull is built from a list of measured and predicted phases of these elements, in the same method. Most of those were relaxed by a learned potential and then loosely by DFT, which in a few left the potential's cell as it was.", "Without spin–orbit coupling, which lowers free atoms of Tl, Pb, Bi and Po, the cohesive energy is too high.", "A label such as Ba1 counts that element's sites, in the structure's order.", "The formation energy is relative to bcc Ba, fcc Pb, hcp Mg and O₂ molecules.", "Our list of phases has no other structure of this formula, so none was compared.", "The gap in r²SCAN is typically 20 to 30% too narrow, by our tests."], "values": {"formation_energy_eV_per_atom": -2.295, "energy_above_hull_meV_per_atom": 57, "cohesive_energy_eV_per_atom": 4.84, "band_gap_eV": 2.4, "gap_is_direct": false, "least_direct_gap_eV": 2.61, "density_g_per_cm3": 7.19, "volume_Å3_per_atom": 18.21, "magnetic_order": "none", "formation_energy_with_spin_orbit_eV_per_atom": -2.271, "band_gap_with_spin_orbit_eV": 2.35, "least_direct_gap_with_spin_orbit_eV": 2.46, "dimensions_of_bonding": 3, "is_polar": false, "nearest_neighbours_Å": {"Mg–O": 2.14, "Pb–O": 2.14, "Ba–O": 2.75}, "neighbours": {"Ba1": "6 O at 2.78 Å", "Ba2": "9 O (3 at 2.75 and 6 at 3.05 Å)", "Pb": "3 O at 2.14 Å [PbO₃ trigonal pyramid]", "Mg": "6 O at 2.14 Å [MgO₆ octahedron]", "O": "1 Pb at 2.14 Å, 1 Mg at 2.14 Å and 4 Ba (1 at 2.75, 1 at 2.78 and 2 at 3.05 Å)"}, "shortest_distances_of_other_pairs_Å": {"Ba–Pb": 3.32, "Ba–Mg": 3.48, "Ba–Ba": 3.84, "Pb–Pb": 3.99}, "lowest_mixture_of_other_formulas": [{"formula": "BaPbO2", "space_group": "P2_1/c", "share_of_atoms": 0.667, "formation_energy_eV_per_atom": -2.096, "structure_is_from": "our own calculations"}, {"formula": "BaO", "space_group": "Fm-3m", "share_of_atoms": 0.167, "formation_energy_eV_per_atom": -2.759, "structure_is_from": "the Materials Project"}, {"formula": "MgO", "space_group": "Fm-3m", "share_of_atoms": 0.167, "formation_energy_eV_per_atom": -2.973, "structure_is_from": "the Materials Project"}], "energy_above_that_mixture_meV_per_atom": 57}, "structure": {"cell": {"a": 6.021, "c": 6.961}, "sites": [["Ba", "1a", 0, 0, 0], ["Ba", "2d", "1/3", "2/3", 0.3826], ["Pb", "2d", "1/3", "2/3", 0.8596], ["Mg", "1b", 0, 0, 0.5], ["O", "6i", 0.1642, 0.8358, 0.6852]], "relaxed_in": "r²SCAN", "before_relaxation": {"source": "a calculated one from the Alexandria database", "space_group": "P-3m1", "cell": {"a": 6.119, "c": 7.022}, "sites": [["Ba", "1a", 0, 0, 0], ["Ba", "2d", "1/3", "2/3", 0.3824], ["Pb", "2d", "1/3", "2/3", 0.8593], ["Mg", "1b", 0, 0, 0.5], ["O", "6i", 0.164, 0.836, 0.6855]]}}, "notes_on_the_results": {"notes": ["Through its 6 O, Ba1 shares faces with 2 Mg, edges with 6 Ba, and corners with 6 Ba (Ba–O–Ba 178°) and 6 Pb. Through its 9 O, Ba2 shares faces with 3 Ba, 1 Pb and 3 Mg, edges with 3 Ba and 3 Pb, and corners with 9 Ba. Through its 3 O, Pb shares a face with 1 Ba, edges with 3 Ba, and corners with 3 Ba and 3 Mg. Through its 6 O, Mg shares faces with 8 Ba, and corners with 6 Pb.", "No moments survive from a start with parallel spins.", "The band gap is indirect, from Γ to K. The least direct gap lies at A."]}, "run_times": {"relaxation_and_ground_state": ["The learned potential PET-MAD, first guess at the structure, which DFT may not use (12 atoms): 12 s on 4 vCPUs (Intel Xeon).", "r²SCAN single point, 3 runs (12 atoms): from 7 s (36 k-points) to 29 s (4×4×4 k-mesh, spin-polarised) on 4 vCPUs (Intel Xeon), summing to 55 s.", "r²SCAN relaxation (12 atoms, 4×4×4 k-mesh, 5 steps): 21 s on 4 vCPUs (Intel Xeon).", "r²SCAN single point with band energies, 4 runs (12 atoms, 4×4×4 k-mesh): from 9 s (bands at 4 k-points) to 16 s (bands at 39 k-points) on 4 vCPUs (Intel Xeon), summing to 46 s.", "r²SCAN+SOC single point with band energies (12 atoms, 36 k-points, bands at 10 k-points): 8 s on 16 vCPUs (Intel Xeon).", "Together these used 11 vCPU-minutes."]}}